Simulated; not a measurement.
{"formula": "Sc2AgC", "space_group": "R-3m", "property": "magnetic moments under pressure", "method": {"name": "r²SCAN, from cells of slightly less and more volume with the shape and atoms relaxed, at 0 K", "program": "dft", "known_error": "In our tests of r²SCAN on three strongly magnetic metals, the net moment's fall with pressure was within 12% of the measured one in two of them, but three times too small in YFe₂, and in 29 crystals whose d ln m/d ln V was 1 or more, another meta-GGA found no magnetic order in half, and typically differed by a factor of two in the rest."}, "notes": ["The remaining notes are on the crystal's structure and ground state.", "r²SCAN can give a metal moments that are too large, or that the real one lacks, and can choose the wrong order."], "values": {"log_moment_slope_with_log_volume": 1.43, "hydrostatic_bulk_modulus_GPa": 85.8}, "structure": {"cell": {"a": 3.331, "c": 21.5}, "sites": [["Sc", "6c", 0, 0, 0.2237], ["Ag", "3a", 0, 0, 0], ["C", "3b", 0, 0, 0.5]], "relaxed_in": "r²SCAN", "starting_structure": "a calculated one from the Alexandria database"}, "ground_state": {"method": "r²SCAN", "program": "dft", "energy_above_hull_meV_per_atom": 54, "magnetic_order": "ferromagnetic", "kind_of_order_is_decided_in_this_method": false}, "notes_on_the_results": {"notes": ["With 2% less and more volume (steps of 0.02 in ln V), and the shape and atoms relaxed, in the same magnetic order, the pressure changes by +1.81 and −1.62 GPa, which is a bulk modulus of 85.8 GPa. Each 1% of volume changes a by 0.22% and c by 0.56%.", "The integral of the spin density's size, which is 0.27 μB per atom, changes by −2.82% when squeezed and by +2.89% when stretched, so d ln m/d ln V is 1.43. The net moment changes by −0.034 and +0.035 μB per formula unit."]}, "run_times": {"this_property": ["r²SCAN relaxation in a fixed cell, 7 runs (4 atoms, 3,200 k-points, spin-polarised): from 11 s (1 step) to 19 s (3 steps) on 16 vCPUs (AMD EPYC), summing to 1.7 min."]}}